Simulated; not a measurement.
{"formula": "Cs2LaPrS4", "space_group": "P2/m", "property": "refractive index and optical absorption", "method": {"name": "r²SCAN+rVV10 by independent particles, moved to HSE06's gap, without excitons, local fields, phonons or spin–orbit coupling", "program": "our DFT code", "known_error": "We have no test with 4f electrons held in the core, and in our tests on 54 other crystals with direct gaps over 1.2 eV, it missed the refractive index measured below the gap by 3% on average."}, "notes": ["The 4f electrons of Pr are held in the core, so every transition from or to them is missing, and the real crystal can absorb light below these onsets. r²SCAN+rVV10 misplaces the f levels of La, so the transitions from or to them are unreliable.", "The onsets share the error of HSE06's gap. In our tests on six semiconductors with 4f electrons in the core, HSE06's gap was narrower than the measured one, mostly an edge of absorption, by 0.35 eV on average and by up to 0.6.", "The remaining notes are on the crystal's structure and ground state.", "Pr is calculated as trivalent, with its 4f electrons held in the core, so their moment and levels are left out. Its PAW file is pslibrary's, regenerated with an added f projector that was set by agreement with VASP.", "The gap in r²SCAN+rVV10 is usually too narrow, but the 4f levels that are left out, above all Pr's and Tb's, can really lie inside a wide gap, and make the real one narrower still."], "values": {"refractive_index_at_long_wavelengths": 2.16, "electronic_permittivity": 4.65, "refractive_index_at_589_nm": 2.26, "refractive_index_at_589_nm_by_polarisation": {"perpendicular to the ab plane": 2.2, "along a": 2.3, "along b": 2.3}, "birefringence_at_long_wavelengths": 0.079, "birefringence_at_589_nm": 0.1, "abbe_number": 14, "onset_of_direct_absorption_at_1_per_μm_eV": 3.39, "onset_above_band_gap_eV": 0.23, "onset_of_direct_absorption_at_10_per_μm_eV": 3.59, "direct_absorption_at_589_nm_per_μm": 0, "efficiency_of_an_ideal_solar_cell_0.5_μm_thick_by_direct_absorption_percent": 1.8}, "structure": {"cell": {"a": 7.407, "b": 4.276, "c": 8.417, "beta": 107.05}, "sites": [["Cs", "1a", 0, 0, 0], ["Cs", "1e", 0.5, 0.5, 0], ["La", "1f", 0, 0.5, 0.5], ["Pr", "1g", 0.5, 0, 0.5], ["S", "2m", 0.2319, 0, 0.6897], ["S", "2n", 0.272, 0.5, 0.3103]], "relaxed_in": "r²SCAN+rVV10", "starting_structure": "a calculated one from the Alexandria database"}, "ground_state": {"method": "r²SCAN+rVV10", "program": "our DFT code", "energy_above_hull_meV_per_atom": 2, "magnetic_order_without_4f_moments": "none"}, "notes_on_the_results": {"notes": ["Every transition is moved up by 0.58 eV, which makes the least direct gap 3.16 eV, as in HSE06. That is also its band gap, to within 0.02 eV.", "The transition across r²SCAN+rVV10's least direct gap, at Γ, is weak: its Kane energy 2|p|²/m is 0.03 eV, as a mean over polarisations. That is summed over the 2 transitions within about 0.03 eV of the lowest. The first transition at that point whose mean Kane energy is 1 eV or more lies 0.28 eV higher.", "The polarisations' onsets lie close together: their spread, from where one reaches 1 per μm to where all do, is 0.02 eV.", "Up to 10 eV, the mean ε₂, smoothed by 0.1 eV, has peaks of 4.4 at 4.4 eV and 8.5 at 7.6 eV.", "Sunlight (AM1.5G) offers 1.2 mA/cm² above the band gap of 3.15 eV, of which a film 500 nm thick on a mirror, with no reflection at its front, absorbs 0.7. With only the radiative loss of a perfect absorber with that gap, a film's efficiency would be 1.8%."]}, "run_times": {"this_property": ["Our DFT code, HSE06 single point with band energies (8 atoms, 48 k-points, bands at 7 k-points): 3.3 min on 16 vCPUs (Intel Xeon).", "Our DFT code, r²SCAN+rVV10 single point with independent-particle optics (8 atoms, 72 k-points, 36-point k-mesh for the optics, 94 bands, k·p interpolation between the k-points): 51 s on 4 vCPUs (Intel Xeon).", "Our DFT code, r²SCAN+rVV10 single point with independent-particle optics (8 atoms, 72 k-points, 1 k-point for the optics, 36 empty bands): 26 s on 4 vCPUs (Intel Xeon).", "Together these used 58 vCPU-minutes."]}}